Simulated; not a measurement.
{"formula": "Ca7NbSi4O17F", "space_group": "Pc", "property": "point defect", "of": {"defect": "Ce on Ca's site", "site": ["Ca", "2a", 0.5132, 0.1294, 0.9783]}, "method": {"name": "r²SCAN supercell at one k-point, searched from several starting structures in PBEsol, corrected for its size, and set against HSE06's band edges", "program": "VASP 6.6.1, with our DFT code for the band edges and the permittivity, and pydefect 0.10.1 for the correction", "known_error": "Levels of a 4f shell weren't checked against measurement, but in r²SCAN Eu's lay 1.1 and 2.9 eV nearer the valence band, in two crystals, than an empirical model of spectra puts them; formation energies were 0.5 eV off for Schottky and Frenkel pairs, nearly all in halides, and a like calculation of neutral oxygen vacancies was 0.8 eV off."}, "notes": ["Each charge's spin was chosen at a k-point that splits degenerate levels, and in PBEsol unless another came close there, so a higher one may be the true one. Only the nearest neighbours are listed, so longer bonds may be left out.", "The remaining notes are on the crystal's structure and ground state.", "In a wide-gap oxide of Ti, V, Nb, Ta, Mo or W, the gap in r²SCAN is typically 0 to 15% below the measured edge of absorption, by our tests."], "caution": "Some of these results are doubtful; see the notes after them.", "structure": {"cell": {"a": 7.382, "b": 10.436, "c": 10.824, "beta": 109.7}, "sites": [["Ca", "2a", 0, 0.1197, 0], ["Ca", "2a", 0.1358, 0.3345, 0.7345], ["Ca", "2a", 0.2054, 0.1479, 0.3773], ["Ca", "2a", 0.3299, 0.3643, 0.152], ["Ca", "2a", 0.5132, 0.1294, 0.9783], ["Ca", "2a", 0.647, 0.3466, 0.7478], ["Ca", "2a", 0.7135, 0.1677, 0.3908], ["Nb", "2a", 0.8258, 0.3603, 0.1271], ["Si", "2a", 0.0321, 0.4321, 0.4495], ["Si", "2a", 0.3347, 0.0535, 0.6924], ["Si", "2a", 0.4492, 0.4458, 0.4323], ["Si", "2a", 0.8959, 0.0581, 0.7018], ["O", "2a", 0.0158, 0.2805, 0.4687], ["O", "2a", 0.0565, 0.2629, 0.1862], ["O", "2a", 0.1131, 0.0306, 0.6942], ["O", "2a", 0.2602, 0.4733, 0.4776], ["O", "2a", 0.3155, 0.002, 0.5481], ["O", "2a", 0.3912, 0.2021, 0.727], ["O", "2a", 0.4181, 0.4694, 0.8011], ["O", "2a", 0.4561, 0.0348, 0.3138], ["O", "2a", 0.4541, 0.2974, 0.3941], ["O", "2a", 0.6244, 0.4877, 0.5627], ["O", "2a", 0.6418, 0.271, 0.1788], ["O", "2a", 0.7518, 0.2797, 0.9635], ["O", "2a", 0.7622, 0.0058, 0.5608], ["O", "2a", 0.8745, 0.2091, 0.7253], ["O", "2a", 0.9067, 0.4871, 0.3052], ["O", "2a", 0.9031, 0.0236, 0.3302], ["O", "2a", 1.0053, 0.4953, 0.0756], ["F", "2a", 0.233, 0.2528, 0.9564]], "relaxed_in": "r²SCAN", "starting_structure": "a measured one from the Crystallography Open Database"}, "values": {"stable_charges": null, "transition_levels": null, "formation_energy_with_fermi_level_at_valence_band_top_eV": null, "formation_energy_with_fermi_level_in_mid_gap_eV": null}, "ground_state": {"method": "r²SCAN", "program": "our DFT code", "energy_above_hull_meV_per_atom": 0, "magnetic_order": "none"}, "notes_on_the_results": {"notes": ["Charges from +2 to 0 were calculated, in a supercell of 120 atoms whose images lie 10.9 Å apart. There, at one mean-value k-point, away from Γ, VASP relaxed 14 defect structures with PBEsol, and then, with r²SCAN, the best at each charge that the defect held. A relaxation stops, often at its first step in the second functional, once it is predicted to gain under 4 meV more in the first or 8 meV in the second, and that gain is counted. One that runs out of steps may have up to 50 meV left. The size correction (after Kumagai and Oba) uses a static permittivity of 9.5 to 13.3 by axis. Of three sites it is on the one that is lowest at a charge of +2, by 0.21 and 0.25 eV in PBEsol. Its other charges were started only there, and on another site its levels may differ. Of the seven sites that Ca has, only three were calculated.", "The band edges are HSE06's, by our DFT code, 5.6 eV apart. Aligned by the mean electrostatic potential, HSE06's valence-band top lies 0.78 eV below r²SCAN's, and its conduction-band bottom 0.45 eV above r²SCAN's, whose gap is 4.36 eV with the supercell's settings. Unless it is said below, a deep level stays put while those edges move, so its depth changes by that edge's shift.", "The defect's levels aren't settled, since at a charge of 0 a run didn't finish or didn't settle.", "The study goes on without counting those runs of the defect, so none of the numbers below is settled. As the Fermi level rises through the gap, the defect's charge goes from +2 to +1, then 0. (+2/+1) lies 2.44 eV above the valence-band top and 3.15 eV below the conduction-band bottom. (+1/0) lies 4.32 eV above the valence-band top and 1.27 eV below the conduction-band bottom.", "At a charge of +2, it has 6 O at 2.17 to 2.50 Å and 1 F at 2.40 Å, where Ca had 6 O at 2.25 to 2.67 Å and 1 F at 2.38 Å. At a charge of +1, with one unpaired electron and 94% of the atoms' spin on one Ce, it has 6 O at 2.28 to 2.58 Å and 1 F at 2.44 Å, where Ca had 6 O at 2.25 to 2.67 Å and 1 F at 2.38 Å. At a charge of 0, with two unpaired electrons and 96% of the atoms' spin on one Ce and one Nb, it has 6 O at 2.28 to 2.64 Å and 1 F at 2.49 Å, where Ca had 6 O at 2.25 to 2.67 Å and 1 F at 2.38 Å.", "Formation energy, not settled: −0.73 eV with the Fermi level in mid-gap (−5.96 eV at the valence-band top and 0.79 eV at the conduction-band bottom), under the conditions of growth that favour the defect most, with chemical potentials, counted from the elements at 0 K, of −3.46 eV for Ce and −2.79 eV for Ca, in equilibrium with solid CaSiO₃ from the Materials Project, solid Ca₄Si₂O₇F₂ from the Materials Project, solid Nb₅Si₃ from the Materials Project, solid CaNb₂O₄ from the Materials Project and solid CaCe₄Si₃O₁₃ from the Materials Project. Where the energy is below zero, the defect would form until it had moved the Fermi level.", "At a charge of +2 the defect can capture an electron from the conduction-band bottom, which frees 3.15 eV. Its luminescence isn't settled, since its levels aren't, so these numbers are only for information. The atoms then move, by 2.3 amu^½ Å in mass-weighted distance, and give 1.08 eV to phonons, so the emission peaks at 2.07 eV. Of that relaxation, 0.41 eV is the correction for the cell's size, mostly for the ions' polarisation beyond it. The motion and its forces are only those within the cell. By the forces that set off that motion, the phonons' mean energy is 64 meV, and so the Huang–Rhys factor is 17. That makes the band 0.62 eV wide at half its height in the cold, and 0.67 eV at 300 K. The two states' parabolas cross 1.00 eV up, which is the classical barrier to capture without light. Any error in HSE06's gap passes into these energies.", "At a charge of 0 at least one starting structure didn't settle, or rearranged the whole cell, and is left out. Where Ce has a partly filled d or f shell, its levels are less sure, since r²SCAN misplaces such a shell. Spin–orbit coupling is left out, though it is strong in the f shell of Ce. No run was made at a negative charge, since the search stops where PBEsol shows no level of the defect's own for more electrons, so such a state isn't ruled out."]}, "run_times": {"this_property": ["Our DFT code, r²SCAN single point (60 atoms, 20 k-points): 20 s on 16 vCPUs (AMD EPYC).", "Our DFT code, HSE06 single point with band energies (60 atoms, 6 k-points, bands at 3 k-points): 11 min on 16 vCPUs (AMD EPYC).", "Our DFT code, r²SCAN single point with band energies (60 atoms, 36 k-points, bands at 4 k-points): 36 s on 16 vCPUs (AMD EPYC).", "Our DFT code, r²SCAN DFPT Γ-point phonons, permittivity and Born charges with their ground state (60 atoms, 20 k-points, further k-points of its own for the field's response): 9.6 min on 16 vCPUs (AMD EPYC).", "pydefect, finite-size charge corrections, 12 runs: 2 to 3 s each on 4 vCPUs, summing to 30 s.", "Its runs, timed or not, include those on the perfect crystal, and any on an element, but not those behind its hull of competing phases."]}}